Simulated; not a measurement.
{"formula": "BaPdF6", "space_group": "R-3m", "property": "effective masses", "method": {"name": "r²SCAN without spin–orbit coupling or phonons, as the bare bands' conductivity masses, averaged over each edge's carriers at 300 K", "program": "The DFT code and BoltzTraP2 26.3.1"}, "notes": ["A carrier's mass is the harmonic mean over directions.", "The distance to the next band is the least at one k-point, among the states within 0.1 eV of the edge.", "Coordinates of k are in the reciprocal axes of the conventional cell.", "The remaining notes are on the crystal's structure and ground state.", "In our tests on compounds of Rh, Ir, Pd, Pt or Au with oxygen or a halogen, the gap in r²SCAN was typically 30 to 50% narrower than HSE06's, which may itself be too wide."], "caution": "Some of these results are doubtful; see the notes after them.", "structure": {"cell": {"a": 7.476, "c": 7.179}, "sites": [["Ba", "3a", 0, 0, 0], ["Pd", "3b", 0, 0, 0.5], ["F", "18h", 0.1167, 0.8833, 0.664]], "relaxed_in": "r²SCAN", "starting_structure": "a calculated one from the Open Quantum Materials Database"}, "values": {"electron_mass_mₑ": 2.8, "electron_masses_by_direction_mₑ": {"in the ab plane": 3.5, "along c": 2.0}, "electron_density_of_states_mass_mₑ": 8.4, "effective_density_of_conduction_states_at_300_K_per_cm3": 6.1e+20, "conduction_bottom_at": "Γ", "distance_to_the_next_conduction_band_eV": 0.0, "hole_mass_mₑ": 6.2, "hole_masses_by_direction_mₑ": {"in the ab plane": 4.9, "along c": 13}, "hole_density_of_states_mass_mₑ": 13, "effective_density_of_valence_states_at_300_K_per_cm3": 1.1e+21, "valence_top_at": "zone-boundary point k = (0.5, 0.5, 0)", "distance_to_the_next_valence_band_eV": 0.05}, "ground_state": {"method": "r²SCAN", "program": "dft", "energy_above_hull_meV_per_atom": 0, "magnetic_order": "none"}, "notes_on_the_results": {"notes": ["Two bands meet at the conduction bottom.", "The gap of these bands, 2.52 eV, is well under HSE06's with spin–orbit coupling, 4.28, so their edges may be other states than the real ones, or have other shapes."], "on_the_method": {"known_error": "We have no test on bands as narrow as its holes', whose masses depend strongly on the functional, and whose real carriers often hop as small polarons."}}, "run_times": {"this_property": ["r²SCAN single point with band energies (8 atoms, 100 k-points, bands at 72 k-points): 8 s on 4 vCPUs (AMD EPYC).", "r²SCAN single point with band energies, 4 runs (8 atoms, 100 k-points): from 7 s (bands at 263 k-points) to 11 s (bands at 320 k-points) on 16 vCPUs, summing to 37 s.", "BoltzTraP2, band interpolation and Boltzmann transport (8 atoms, 5 bands, 584 irreducible k-points): 9 s on 4 vCPUs (AMD EPYC).", "Together these used 11 vCPU-minutes."]}}